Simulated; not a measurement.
{"formula": "YNiSn3", "space_group": "Pbcm", "property": "plasma frequency and Fermi velocity", "method": {"name": "r²SCAN", "program": "The DFT code and BoltzTraP2 26.3.1", "known_error": "In our tests on 28 metals, its plasma frequencies missed the measured ones by 13% in the median and were mostly too high, most of all in the magnets Fe and FeSn, at 1.7 and 2.6 times the measured."}, "notes": ["BoltzTraP2 interpolated the bands from 3960 irreducible k-points. The sums over the Fermi surface are at 300 K, without spin–orbit coupling. The plasma frequency is Drude's, unscreened. All electrons are taken to have one mean free path λ, which isn't calculated. Correlations that make electrons heavier are left out."], "caution": "The crystal's structure or ground state is in some doubt; see the notes after the results.", "structure": {"cell": {"a": 12.462, "b": 6.067, "c": 5.969}, "sites": [["Y", "4d", 0.1998, 0.0108, 0.25], ["Ni", "4c", 0.3938, 0.25, 0], ["Sn", "4c", 0.9989, 0.25, 0], ["Sn", "4d", 0.2827, 0.517, 0.25], ["Sn", "4d", 0.4487, 0.9105, 0.25]], "relaxed_in": "r²SCAN", "starting_structure": "a calculated one from the Alexandria database"}, "values": {"plasma_frequency_eV": 3.39, "rms_fermi_velocity_1e5_m_per_s": 4.56, "resistivity_times_mean_free_path_1e-16_ohm_m2": 21.5, "lowest_plasma_frequency_eV": 2.39, "highest_plasma_frequency_eV": 3.82, "resistivity_times_mean_free_path_along_best_axis_1e-16_ohm_m2": 16.7, "resistivity_times_mean_free_path_along_worst_axis_1e-16_ohm_m2": 37.0}, "ground_state": {"method": "r²SCAN", "program": "dft", "energy_above_hull_meV_per_atom": 55, "magnetic_order": "none"}, "notes_on_the_results": {"notes": ["The plasma frequency is 3.82 eV along b, 3.76 along c and 2.39 along a, with a root mean square of 3.39. On their own k-mesh, these sums have 0.48 states per eV and atom at the Fermi level.", "The resistivity times λ is 16.7 × 10⁻¹⁶ Ω m² along b, 18.9 along c and 37.0 along a, with a harmonic mean of 21.5.", "The remaining notes are on the crystal's structure and ground state.", "Another structure of this formula, one built by analogy with a form of YNiGe₃, in space group Cmmm, lies 41 meV per atom below the crystal."]}, "run_times": {"this_property": ["r²SCAN single point with band energies, 16 runs (20 atoms, 100 k-points): from 25 s (bands at 42 k-points) to 3.3 min (bands at 792 k-points) on 16 vCPUs, summing to 27 min.", "BoltzTraP2, band interpolation and Boltzmann transport, 5 runs (20 atoms): from 3 s (12 bands, 42 irreducible k-points) to 17 s (15 bands, 1,469 irreducible k-points) on 4 vCPUs (AMD EPYC), summing to 36 s.", "BoltzTraP2, band interpolation and Boltzmann transport (20 atoms, 15 bands, 3,960 irreducible k-points): 90 s on 32 vCPUs (AMD EPYC).", "Together these used 8.0 vCPU-hours."]}}